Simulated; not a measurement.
{"formula": "CdIn2O4", "space_group": "Fd-3m", "property": "relaxed structure and ground state", "method": {"name": "PBE", "program": "dft", "in_general": "The crystal is relaxed with density functional theory in a plane-wave PAW code, using PBE, a GGA functional, with spin. DFT starts from a learned potential's guess (PET-MAD or PET-OMat) where that lies near the starting structure, and from the starting structure too where the guess goes far. A few collinear magnetic orders are tried wherever a moment survives, and the relaxation keeps the starting symmetry unless such an order lowers it. All this is at 0 K, for perfectly ordered crystals, without zero-point energy, spin–orbit coupling, a Hubbard U or long-range dispersion forces.", "caveats": ["It is calculated as a normal spinel, with all the Cd on the tetrahedral sites. Real samples can be partly inverted."]}, "structure": {"origin_choice": 2, "cell": {"a": 9.315}, "sites": [["Cd", "8a", 0.125, 0.125, 0.125], ["In", "16d", 0.5, 0.5, 0.5], ["O", "32e", 0.263, 0.263, 0.263]], "relaxed_in": "PBE", "starting_structure": "a measured one from the Crystallography Open Database", "before_relaxation": {"space_group": "Fd-3m", "origin_choice": 2, "cell": {"a": 9.166}, "sites": [["Cd", "8a", 0.125, 0.125, 0.125], ["In", "16d", 0.5, 0.5, 0.5], ["O", "32e", 0.26, 0.26, 0.26]]}}, "values": {"volume_Å3_per_atom": 14.44, "density_g_per_cm3": 6.67, "formation_energy_eV_per_atom": -1.433, "band_gap_eV": 0.92, "least_direct_gap_eV": 0.98, "magnetic_order": "none"}, "measured": ["Measured at an unlisted temperature: a = 9.166 Å (Zeitschrift für Kristallographie 140, 410, 1974; COD 8104161). The relaxed volume is 5.0% larger. In the measured cell, the relaxed fractional coordinates put every atom within 0.05 Å of its measured place."], "notes_on_the_results": {"notes": ["Relaxed CdIn₂O₄: space group Fd-3m, 14 atoms in the primitive cell, 14.44 Å³ per atom, 6.67 g/cm³", "Neighbours: Cd has 4 O at 2.23 Å [CdO₄ tetrahedron]. In has 6 O at 2.21 Å [InO₆ octahedron, angles 84 to 96°]. O has 3 In at 2.21 Å and 1 Cd at 2.23 Å. The shortest In–In distance is 3.29 Å and Cd–In 3.86 Å.", "Formation energy: −1.433 eV per atom, from hcp Cd (space group P6_3/mmc), tetragonal In (space group I4/mmm) and O₂ molecules.", "Magnetism: no moments survive from a start with parallel spins.", "Band gap (PBE): 0.92 eV, indirect, from L to Γ. The least direct gap is 0.98 eV, at Γ."]}, "run_times": {"this_calculation": ["PBE single point, 2 runs (14 atoms): 8 s (4×4×4 k-mesh, spin-polarised) and 9 s (6×6×6 k-mesh) on 4 vCPUs (Intel Xeon).", "PBE relaxation, 2 runs (14 atoms): 8 s (5×5×5 k-mesh, 2 steps) and 10 s (4×4×4 k-mesh, 5 steps) on 4 vCPUs (Intel Xeon).", "PBE single point with band energies, 2 runs (14 atoms, 5×5×5 k-mesh): 9 s (bands at 16 k-points) and 11 s (bands at 29 k-points) on 4 vCPUs (Intel Xeon).", "Together these used 3.7 vCPU-minutes."]}}